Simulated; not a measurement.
{"formula": "Na4IrO4", "space_group": "I4/m", "property": "magnetic ordering temperature, exchange couplings and magnons", "method": {"name": "r²SCAN fit to collinear orders' energies, with a classical Monte Carlo", "program": "The DFT code and UppASD 6.0.2", "known_error": "On insulators in our tests, it came within a quarter of the measured ordering temperature for 8 of 17, and was mostly too high."}, "notes": ["These values belong to the calculated collinear order, which may well not be the real one, and another order would have others.", "The couplings are from the energies of collinear orders, with the relaxed crystal held. 18 runs were made, in cells of up to 36 atoms. The k-meshes have 24 to 50 points.", "The model leaves out anisotropy, which can hold a collinear order against a small gain.", "The Curie–Weiss temperature is much rougher than an ordering temperature, and can have the wrong sign where couplings compete.", "A coupling's neighbours are the number of such pairs that an atom of its first site has, on average.", "With the same couplings, quantum spins S would have mean-field and Curie–Weiss temperatures (S + 1)/S times as large as these classical ones.", "The values leave out spin–orbit coupling.", "The remaining notes are on the crystal's structure and ground state.", "With spin–orbit coupling a gap in r²SCAN is usually too narrow, so it needn't be nearer the real one than the gap without.", "The magnetic orders were compared without spin–orbit coupling, which is strong on Ir, and can change which is lowest.", "r²SCAN can choose the wrong magnetic order, or give one to a crystal that really has none."], "caution": "Some of these results are doubtful; see the notes after them.", "values": {"neel_temperature_K": null, "mean_field_temperature_K": null, "curie_weiss_temperature_K": -49, "model_keeps_the_order": false, "magnon_bandwidth_meV": null, "mean_spins_with_what_they_induce_μB": {"Ir": 3.0}, "chief_couplings": [{"pair": "Ir–Ir", "distance_Å": 4.7, "neighbours": 2, "spins": "parallel", "J_meV": -1.48}, {"pair": "Ir–Ir", "distance_Å": 5.55, "neighbours": 8, "spins": "opposed", "J_meV": -1.18}, {"pair": "Ir–Ir", "distance_Å": 7.11, "neighbours": 4, "spins": "parallel", "J_meV": 0.01}, {"pair": "Ir–Ir", "distance_Å": 8.52, "neighbours": 8, "spins": "parallel", "J_meV": -0.01}, {"pair": "Ir–Ir", "distance_Å": 9.41, "neighbours": 2, "spins": "parallel", "J_meV": -0.03}]}, "measured": ["The measured magnetic order is antiferromagnetic, by magnetic susceptibility, on a powder, at low temperature (Kanungo et al., arXiv:1502.02275, 2015).", "The measured Néel temperature is about 25 K, by magnetic susceptibility, on a powder (Kanungo et al., arXiv:1502.02275, 2015).", "The measured Weiss temperature is −74 K, fitted between 100 and 400 K, from the magnetic susceptibility, on a powder (Kanungo et al., arXiv:1502.02275, 2015).", "A real order can be non-collinear, or repeat over a longer distance than any of the few arrangements that are calculated.", "A measured Weiss temperature is the intercept of a fit, and depends on the range that is fitted and on the crystal field as well as on the exchange.", "Measured: Curie-Weiss temperature -74 K (fitted between 100 and 400 K, from the magnetic susceptibility, on a powder)."], "structure": {"cell": {"a": 7.105, "c": 4.703}, "sites": [["Na", "8h", 0.1966, 0.4085, 0], ["Ir", "2a", 0, 0, 0], ["O", "8h", 0.0846, 0.7441, 0]], "relaxed_in": "r²SCAN", "starting_structure": "a calculated one from the Materials Project"}, "ground_state": {"method": "r²SCAN", "program": "dft", "energy_above_hull_meV_per_atom": 0, "magnetic_order": "antiferromagnetic"}, "notes_on_the_results": {"notes": ["They are fitted to E = −Σ J e·e over pairs of unit vectors, so a positive J favours parallel spins. There are 6 couplings, out to 9.4 Å, which take in those of longer bonds. Of the couplings, 1 is too small to tell from none, and taken as none. The fit misses the energies by 0.01 meV per spin, where those energies span 9.5 meV per spin.", "All of one atom's couplings add up to: Ir +6.38 meV. In such a sum each counts as positive where it favours this order. In the model, parallel spins lie 9.5 meV per spin above this order, with the structure held.", "Cooled in UppASD, the model ends in a spiral or canted state, 0.21 meV per spin below this order. That gain is 6.2% of the cooled state's energy. In that state the Ir–Ir pairs at 4.70 Å that are parallel in this order have a mean cosine of +0.17, and the Ir–Ir pairs at 5.55 Å that are opposed in this order have a mean cosine of −0.77.", "In a classical Monte Carlo (UppASD) the cooled state orders at 16 K, against 26 K in mean field. Since that state isn't the collinear order that was calculated, neither of its temperatures is given as a value.", "The remaining notes are on the crystal's structure and ground state.", "Learned potentials relaxed some other structures of this formula and put them higher, and DFT didn't calculate them, so one may still be lower.", "Without a U, the gap in r²SCAN of a compound with moments on an open d shell can be several times too narrow."]}, "run_times": {"this_property": ["r²SCAN single point, 4 runs (18 atoms, spin-polarised): from 11 s (48 k-points) to 14 s (50 k-points) on 4 vCPUs (AMD EPYC), summing to 52 s.", "r²SCAN single point, 14 runs (spin-polarised): from 5 s (36 atoms, 3×3×3 k-mesh) to 23 s (18 atoms, 48 k-points) on 16 vCPUs, summing to 2.7 min.", "UppASD, classical Heisenberg Monte Carlo temperature scan with the model's ground state (2 spins and 24 couplings per cell, supercells of some thousands of spins): 17 s on 16 vCPUs (AMD EPYC).", "Together these used 51 vCPU-minutes."]}}